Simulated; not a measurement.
{"formula": "Rb2CuBr3Cl", "space_group": "Immm", "property": "Bader charges", "method": {"name": "r²SCAN+U+rVV10 (U = 3 eV on Cu), with Bader's analysis of the density", "program": "our DFT code", "known_error": "In our tests on over 100 crystals, our DFT code's and VASP's mean charges of an element differed by 0.01 e in the median, and by about 0.3 e at most, in perchlorates, where our DFT code's match a calculation with all the electrons."}, "notes": ["Sites are numbered by element in the order of the structure's list, and are given only where an element's atoms differ by 0.05 e or more.", "A Bader charge is not an oxidation state: in a salt it's usually smaller, and in an alloy it also counts how the atoms share the space.", "Our own script averages the atoms' charges, and gives any maximum of the density on a bond between two like atoms of a non-metal or metalloid to those atoms.", "Electrons between the atoms, as in an electride, count as an atom's unless the density has a maximum there.", "The remaining notes are on the crystal's structure and ground state.", "r²SCAN+U+rVV10 can choose the wrong magnetic order, or give one to a crystal that really has none."], "caution": "The crystal's structure or ground state is in some doubt; see the notes after the results.", "structure": {"cell": {"a": 4.997, "b": 5.139, "c": 16.402}, "sites": [["Rb", "4i", 0, 0, 0.3622], ["Cu", "2a", 0, 0, 0], ["Br", "2d", 0.5, 0, 0.5], ["Br", "4i", 0, 0, 0.154], ["Cl", "2b", 0, 0.5, 0.5]], "relaxed_in": "r²SCAN+U+rVV10 (U = 3 eV on Cu)", "starting_structure": "a calculated one from the Alexandria database"}, "values": {"mean_charges_e": {"Rb": 0.85, "Cu": 0.85, "Br": -0.63, "Cl": -0.67}, "charges_of_unlike_sites_e": {"Br1": -0.58, "Br2": -0.65}, "mean_basin_volumes_Å3": {"Rb": 27.8, "Cu": 11.3, "Br": 37.7, "Cl": 26.9}}, "ground_state": {"method": "r²SCAN+U+rVV10", "program": "our DFT code", "energy_above_hull_meV_per_atom": 31, "magnetic_order": "ferromagnetic", "kind_of_order_is_decided_in_this_method": false}, "notes_on_the_results": {"notes": ["The remaining notes are on the crystal's structure and ground state.", "The magnetic order is undecided, since the lowest states are too close to rank with confidence.", "The crystal comes out as a metal with its U, which suits insulators: a U favours moments, and an order of charges or orbitals that would open a gap can be missed."]}, "run_times": {"this_property": ["Our DFT code, r²SCAN+U+rVV10 single point with Bader charges (7 atoms, 400 k-points, spin-polarised): 34 s on 16 vCPUs (Intel Xeon)."]}}